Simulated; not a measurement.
{"step": "Rh(cod)(Cp)* + O* → Rh(cyclo[CCH2CH2CHCHCH2CH2CH])(Cp)* + OH*", "covered_by": "O*, 14 in the cell, or 7.9 a nm²", "abbreviations": {"cod": "1,5-cyclooctadiene, C8H12", "Cp": "cyclopentadienyl, C5H5"}, "face": "Rh(211)", "about": "Part of a network of reactions for the thermal atomic layer deposition of Rh on itself. The slab was cut from the crystal at rev-vdW-DF2's lattice (a = 3.811 Å), and is 8.4 Å thick, with its lowest 50% of atoms held. It has (111) terraces three atoms wide, between (100) steps. In rev-vdW-DF2's tests of this slab with Cl, CO and an adatom, a finer k-mesh than the energies' moved an energy of adsorption by up to 0.02 eV (1.3%), a wider cell (where the site was the same) by 0.006 eV (0.4%), and more held layers by 0.03 eV (1.7%), where the percentages are of those energies' mean size. The clean slab has no moment in rev-vdW-DF2, but r²SCAN+rVV10 has a magnetic state that is 2 meV an atom lower, which isn't used.", "method": "Plane-wave PAW DFT in our DFT code. rev-vdW-DF2 made the structures and vibrations, from starts that learned potentials proposed, and r²SCAN+rVV10, optB88-vdW and RPBE are single points on those structures. optB88-vdW is close kin to rev-vdW-DF2, so their agreement shows little. RPBE has no dispersion, so it binds large fragments too weakly, to the slab and to each other. A star marks what is adsorbed. Energies are electronic, with no zero-point energy unless they say so. PET-MAD ran with D3 dispersion. The slab is Rh120, with its lowest 60 atoms held, in a cell of 1.78 nm² by 27.5 Å, with a dipole correction. Its k-mesh is 2×2 shifted for structures and 2×2 shifted for energies, which are extrapolated from a Gaussian smearing of 0.2 eV. Each energy had a search for lower electronic states. rev-vdW-DF2's also tested for a magnet, and the other methods have spin only where it found one. In a bond or a structure the slab's atoms are marked (s) and the layer's (l), and z is from the slab's highest atom under the layer alone. Atoms count as bonded within 1.22 times the sum of their covalent radii plus 0.1 Å, and hollows of different stacking aren't told apart. Wavenumbers are with the slab held still, so by the reduced mass the stretch of a bond to one of its atoms is too low, by up to about half where that atom is much the lighter. The layer is held still too, so the stretch of a heavy atom's bond to one of its light atoms can be several times too low. The layer's copies are spectators, and whatever the equation names is added to them. Every structure has that same count, which stay whole on the slab but are arranged anew, and its energy is taken against the layer alone, as its own search arranged it, which needn't be the lowest way. What is added can squeeze the spectators into the rest of a small cell, which can cost more than on a wide face at this coverage. Only a metal atom that is added, bare or in a complex, may bond to spectators, and not if one of its ligands is their like. Any other bond to one counts as another species, and so as another step. Whether such a layer would form, or last at a process's temperature, isn't tested here. Each reactant and product is at its lowest found, in a cell of its own with the whole layer. But Rh(cod)(Cp)* was sought by landing the free molecule, so a lower form may lie behind a barrier. A path may pass through such a form, and the values still count from the given one.", "the_layer_alone_in_rev-vdW-DF2": {"copies_by_their_bonds": {"O to 3 Rh": 13, "O to 2 Rh": 1}}, "search": "The learned potential PET-MAD began 18 scans and 40 guesses with the bonds half made, tried tops in 112 further arrangements of the spectators, and refined the lowest. DFT tried 2 of its lowest paths, and a lower one may exist. Moves between sites, of the spectators too, are taken to be faster than the step.", "known_errors": ["Against 15 barriers of small molecules on Ru, Rh, Ir and NiAl, derived from measurements (three are those of functionals that match molecular beams, one of them RPBE), the mean absolute error was 0.41 eV (46% of the mean size) in rev-vdW-DF2, 0.50 (55%) in r²SCAN+rVV10, 0.35 (39%) in optB88-vdW and 0.16 (18%) in RPBE. On average rev-vdW-DF2 put the 7 from the gas 0.56 eV (77%) too low, the 5 splittings on the surface 0.29 eV (31%) too low and the 3 recombinations 0.28 eV (22%) too high. In rev-vdW-DF2, 29 differences between them of over 0.2 eV (0.87 on average) were 58% off, and 86% had the right sign. So rev-vdW-DF2 missed our pass mark (0.2 eV and 25%, with differences under 50% off and 85% right in sign). RPBE met it. Trends between faces are barely tested. No measured case had a halogen, a precursor or a large ligand, or was on Mo or a silicide.", "In all 26 whole reactions that were checked against tabulated enthalpies (of metal halides, carbonyls and RuO₄), all four methods put the way from the gaseous precursor to the film too far uphill, by a mean 1.6 to 1.9 eV a molecule (47% to 57% of the mean size). Their spread doesn't show this error, and how it's shared among the steps is unknown.", "That check is of clean faces. Among spectators only two values were checked, water's binding among O on Ru and CO's barrier to burning among O on Rh (with 0.44 of a layer, against the measured 0.5), and the mean absolute error was 0.18 eV (20% of the mean size) in rev-vdW-DF2, 0.33 (37%) in r²SCAN+rVV10, 0.18 (21%) in optB88-vdW and 0.27 (30%) in RPBE. These are too few for a pass.", "A lower arrangement may exist. A fragment that is no step's reactant has seldom had such a start.", "Of 161 random states and tops on covered faces, a search twice as long from another seed found one lower by over 0.1 eV for 29 (18%), by 1.12 eV at most, and only a higher one for 25. It found one for 1 of the 2 that had none.", "In 14 random cases with no spin in the narrower cells, VASP's r²SCAN+rVV10 gave the saddles' heights over their two ends within 0.008 eV of this program's on average (1.0% of their mean size), and 0.04 eV at worst."], "outcome": "The top is a saddle that was converged on DFT's forces, with a negative curvature along its mode. DFT relaxations from its two sides gave the structures before and after it. Those could stop at 0.05 eV/Å, so either may be a shelf and no true minimum.", "top_above_the_reactants_eV": {"covered": {"rev-vdW-DF2": 1.49, "optB88-vdW": 1.23}, "clean": {"rev-vdW-DF2": 0.64, "r²SCAN+rVV10": 0.66, "optB88-vdW": 0.73, "RPBE": 0.9}}, "rise_of_the_top_from_the_clean_face_eV": {"rev-vdW-DF2": 3.83, "r²SCAN+rVV10": 3.83, "optB88-vdW": 3.31, "RPBE": 3.52, "range": "0.52 eV, 14% of their mean size (0.52 eV without RPBE)", "signs": "agree"}, "rates": {"about": "By transition-state theory, at kT/h over the highest in free energy of the top and the two sides, with no tunnelling, diffusion or count of equivalent paths. Where two fragments meet, a constant is per site, and is to be multiplied by both coverages. The adsorbate's atoms vibrate harmonically on a rigid slab, with imaginary modes and those under 50 cm⁻¹ raised to that, which understates the entropy of what is loosely bound. They leave out the layer's own vibrations and the entropy of its arrangements. The products apart have no energy here, so no rise to them is counted.", "°C": [200, 300, 400], "forward": {"rev-vdW-DF2_zero_point_change_to_the_top_eV": -0.12, "rev-vdW-DF2_prefactor_over_the_top_at_300_°C_per_s": "3.0e+13", "log10_rate_constant_per_s": {"rev-vdW-DF2": [-1.2, 1.5, 3.3], "r²SCAN+rVV10": [-2.9, 0.0, 2.1], "optB88-vdW": [1.6, 3.7, 5.2], "RPBE": [4.3, 6.0, 7.1], "range": [7.2, 6.0, 5.0], "range_without_RPBE": [4.5, 3.7, 3.1]}}}, "in_rev-vdW-DF2": {"apart": {"Rh(cod)(Cp)*": "Rh to 5 Rh; C to 1 Rh (×5)", "O*": "O to 3 Rh"}, "along_the_path": {"before": {"eV_against_the_top_on_the_structures_mesh": -0.72, "parting_C2–H3_Å": 1.09, "forming_H3–O32_Å": 2.12, "bonded": "Rh to 2 Rh; C to 1 Rh (×2); O to 3 Rh; Rh to a spectator's O"}, "top": {"eV_against_the_top_on_the_structures_mesh": 0.0, "parting_C2–H3_Å": 1.39, "forming_H3–O32_Å": 1.39, "bonded": "Rh to 2 Rh; C to 1 Rh (×3); H to 1 Rh; O to 2 Rh; Rh to a spectator's O"}, "after": {"eV_against_the_top_on_the_structures_mesh": -1.07, "parting_C2–H3_Å": 2.49, "bonded": "Rh to 2 Rh; C to 1 Rh (×3); O to 2 Rh; Rh to a spectator's O"}}, "at_the_top": {"bonds_to_the_slab_Å": {"Rh1–Rh(s)": [2.54, 2.72], "C2–Rh(s)": [2.19], "H3–Rh(s)": [1.98], "C22–Rh(s)": [2.15], "C30–Rh(s)": [2.24], "O32–Rh(s)": [1.98, 2.03]}, "own_bonds_Å": {"Rh1–C2": 2.18, "C2–H3": 1.39, "Rh1–C4": 2.16, "C2–C4": 1.43, "C4–C6": 1.52, "C6–C9": 1.55, "Rh1–C12": 2.24, "C9–C12": 1.52, "Rh1–C14": 2.24, "C12–C14": 1.4, "C14–C16": 1.51, "C2–C19": 1.53, "C16–C19": 1.54, "C22–C24": 1.46, "C24–C26": 1.37, "Rh1–C28": 2.24, "C26–C28": 1.47, "C22–C30": 1.44, "C28–C30": 1.49}, "bader_charge_e": 0.0, "bader_charges_e": {"Rh1": 0.59, "C2": -0.29, "C4": -0.08, "C6": 0.04, "C9": 0.04, "C12": -0.08, "C14": -0.07, "C16": 0.04, "C19": 0.04, "C22": -0.11, "C24": -0.04, "C26": -0.02, "C28": -0.08, "C30": -0.11, "O32": -0.77}, "work_function_eV": {"the_layer_alone": 5.82, "with_it": 4.69}, "wavenumbers_cm-1": "1481i 70 73 85 101 133 142 153 163 170 197 215 240 244 260 283 289 305 317 336 340 380 421 466 502 524 565 576 595 660 687 739 745 765 775 778 799 800 816 839 856 872 878 901 915 957 961 965 970 980 1007 1016 1036 1043 1068 1092 1142 1155 1161 1173 1185 1196 1201 1214 1243 1265 1274 1284 1302 1309 1316 1352 1354 1388 1414 1435 1437 1458 1472 1487 2896 2919 2928 2947 2956 2964 2990 2993 3017 3036 3050 3055 3064 3084 3118 3135", "to_the_nearest_spectators_Å": ["Rh1–O(l) 2.05", "H5–O(l) 2.15", "H18–O(l) 2.16"], "structure_Å": "Rh1 0.00 0.00 1.51; C2 -1.66 1.32 2.03; H3 -2.83 1.35 1.29; C4 -1.77 0.10 2.75; H5 -2.47 -0.65 2.38; C6 -1.45 0.00 4.23; H7 -1.60 -1.04 4.54; H8 -2.20 0.58 4.80; C9 -0.02 0.46 4.61; H10 0.37 -0.20 5.40; H11 -0.06 1.47 5.06; C12 0.98 0.49 3.46; H13 1.83 -0.20 3.53; C14 1.12 1.59 2.61; H15 2.06 1.69 2.06; C16 0.29 2.84 2.73; H17 0.60 3.39 3.64; H18 0.52 3.49 1.88; C19 -1.23 2.58 2.79; H20 -1.76 3.46 2.37; H21 -1.58 2.50 3.83; C22 0.10 -4.32 1.73; H23 -0.24 -5.33 2.00; C24 1.50 -3.91 1.85; H25 2.35 -4.57 1.70; C26 1.55 -2.60 2.22; H27 2.47 -2.04 2.40; C28 0.19 -2.05 2.37; H29 -0.05 -1.73 3.39; C30 -0.72 -3.15 1.93; H31 -1.76 -3.18 2.24; O32 -4.06 1.20 0.65; Rh(s) -1.49 1.58 -0.14; Rh(s) -1.34 -1.17 -0.30; Rh(s) -0.66 -3.81 -0.21; Rh(s) -4.27 2.35 -0.95; Rh(s) -3.74 -0.19 -0.80; O(l) 1.50 -0.46 0.19; O(l) -3.15 -1.55 0.54; O(l) -0.70 3.50 0.09"}}, "notes": ["Some of the clean face's values are from a cell of another width."], "doubts": ["Some of these results are doubtful; see the notes after them."], "notes_on_the_results": {"doubts": ["Rh(cod)(Cp)*, with the layer, moves an atom of the slab by about 0.81 Å, so it doesn't simply lie on the face as that was cut.", "Rh(cod)(Cp)* has a ring that lies on the surface, and holds its Rh by only one carbon, so it's well on the way to splitting.", "Rh(cod)(Cp)* on the clean face has a ring that lies on the slab, and holds its Rh by only one carbon, so it's well on the way to splitting.", "The top, with the layer, moves an atom of the slab by about 1.02 Å, so it doesn't simply lie on the face as that was cut."]}, "run_times": ["a search for a fragment's layers with the learned potential PET-MAD (160 atoms): 5,590 s on 16 vCPUs (Intel Xeon).", "anneals by molecular dynamics, and relaxations with a learned potential, and not DFT (134 atoms): 45 s on one shared H100.", "relaxations with a learned potential, and not DFT (134 atoms): 1 s on one shared H100.", "rev-vdW-DF2 relaxation of a slab in our DFT code, 5 runs (134 atoms): 206 to 1,100 s each on 16 vCPUs (AMD EPYC, Intel Xeon).", "rev-vdW-DF2 single point on a slab in our DFT code, with a search for lower electronic states, 4 runs (134 to 166 atoms): 84 to 611 s each on 16 vCPUs (AMD EPYC).", "a search for a fragment's poses with the learned potential PET-MAD (151 atoms): 1,930 s on 16 vCPUs (Intel Xeon).", "a search for a step's saddles with the learned potential PET-MAD, 2 runs (152 to 166 atoms): 2,077 to 3,351 s each on 16 vCPUs (AMD EPYC).", "a search for a fragment's poses among spectators with the learned potential PET-MAD (165 atoms): 2,946 s on 16 vCPUs (AMD EPYC).", "rev-vdW-DF2 search for a saddle and its ends in our DFT code, with the learned potential PET-MAD choosing the steps (166 atoms): 2,594 s on 16 vCPUs (AMD EPYC).", "r²SCAN+rVV10 single point on a slab in our DFT code, with a search for lower electronic states, 2 runs (134 to 166 atoms): 338 to 945 s each on 16 vCPUs (AMD EPYC, Intel Xeon).", "optB88-vdW single point on a slab in our DFT code, with a search for lower electronic states, 2 runs (134 to 166 atoms): 98 to 271 s each on 16 vCPUs (AMD EPYC, Intel Xeon).", "RPBE single point on a slab in our DFT code, with a search for lower electronic states, 2 runs (134 to 166 atoms): 69 to 124 s each on 16 vCPUs (AMD EPYC).", "rev-vdW-DF2 force constants of an adsorbate by finite differences in our DFT code, 6 runs (166 atoms): 2,263 to 3,753 s each on 16 vCPUs (AMD EPYC, Intel Xeon)."]}